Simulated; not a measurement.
{"formula": "GaTe", "space_group": "C2/m", "property": "band gap under pressure", "method": {"name": "r²SCAN+rVV10, from cells of slightly less and more volume with the shape and atoms relaxed, at 0 K", "program": "dft", "known_error": "In our tests of r²SCAN on nine mostly stiff crystals without moments, the gap's dE/d ln V was on average 1.0 eV from the measured one and its dE/dP 7 meV per GPa, though a soft crystal's error per GPa can be many times that."}, "notes": ["Its molecules, chains or layers are only weakly bound to one another, so the modulus, and any slope per GPa, is rough.", "The slopes leave out spin–orbit coupling, which can change them.", "The remaining notes are on the crystal's structure and ground state.", "A crystal with this formula and space group has been made, but this one began from another, predicted structure, and needn't have the same arrangement of atoms.", "Without spin–orbit coupling, a narrow gap in r²SCAN+rVV10 of a compound of Sb, Te, Hg or Tl can be too wide as well as too narrow."], "values": {"gap_slope_with_pressure_meV_per_GPa": -256, "gap_slope_with_log_volume_eV": 3.64, "least_direct_gap_slope_with_log_volume_eV": 1.16, "hydrostatic_bulk_modulus_GPa": 14.2}, "structure": {"cell": {"a": 10.175, "b": 4.069, "c": 6.975, "beta": 114.9}, "sites": [["Ga", "4i", 0.129, 0, 0.047], ["Te", "4i", 0.2108, 0, 0.7238]], "relaxed_in": "r²SCAN+rVV10", "starting_structure": "a calculated one from the Alexandria database"}, "ground_state": {"method": "r²SCAN+rVV10", "program": "dft", "energy_above_hull_meV_per_atom": 89, "band_gap_eV": 0.62, "band_gap_with_spin_orbit_eV": 0.58, "magnetic_order": "none"}, "notes_on_the_results": {"notes": ["With 2% less and more volume (steps of 0.02 in ln V), and the shape and atoms relaxed, the pressure changes by +0.31 and −0.26 GPa, which is a bulk modulus of 14.2 GPa. Each 1% of volume changes a by −0.10%, b by 0.12% and c by 0.73%, and the angles too.", "The r²SCAN+rVV10 gap changes by −72 meV when squeezed and by +73 meV when stretched, so dE/d ln V is 3.64 eV and dE/dP is −255.5 meV per GPa.", "The least direct gap changes by −21 meV when squeezed and by +26 meV when stretched, so its dE/d ln V is 1.16 eV and its dE/dP is −81.6 meV per GPa.", "The remaining notes are on the crystal's structure and ground state.", "The crystal lies 89 meV per atom above another structure of this formula, a measured one (COD 2107252) in space group C2/m too but with its atoms arranged differently."]}, "run_times": {"this_property": ["r²SCAN+rVV10 relaxation in a fixed cell, 7 runs (4 atoms, 288 k-points): from 5 s (1 step) to 10 s (4 steps) on 16 vCPUs, summing to 55 s.", "r²SCAN+rVV10 single point with band energies, 3 runs (4 atoms, bands at 65 k-points): from 8 s (192 k-points) to 9 s (200 k-points) on 4 vCPUs (AMD EPYC), summing to 26 s.", "Together these used 16 vCPU-minutes."]}}